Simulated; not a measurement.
{"formula": "Y2MnB10", "space_group": "Pbam", "property": "plasma frequency and Fermi velocity", "method": {"name": "r²SCAN", "program": "The DFT code and BoltzTraP2 26.3.1", "known_error": "In our tests on 28 metals, its plasma frequencies missed the measured ones by 13% in the median and were mostly too high, most of all in the magnets Fe and FeSn, at 1.7 and 2.6 times the measured."}, "notes": ["BoltzTraP2 interpolated the bands from 524 irreducible k-points. The sums over the Fermi surface are at 300 K, without spin–orbit coupling. The plasma frequency is Drude's, unscreened. All electrons are taken to have one mean free path λ, which isn't calculated. Correlations that make electrons heavier are left out.", "These are the figures of the magnetic order that is given, and can change much with that order.", "The remaining notes are on the crystal's structure and ground state.", "r²SCAN can give a metal moments that are too large, or that the real one lacks, and can choose the wrong order."], "structure": {"cell": {"a": 5.621, "b": 11.189, "c": 4.132}, "sites": [["Y", "4g", 0.1921, 0.362, 0], ["Mn", "2b", 0, 0, 0.5], ["B", "4h", 0.0356, 0.1881, 0.5], ["B", "4h", 0.1267, 0.5391, 0.5], ["B", "4h", 0.1525, 0.6972, 0.5], ["B", "8i", 0.2065, 0.1144, 0.2008]], "relaxed_in": "r²SCAN", "starting_structure": "a calculated one from the Alexandria database"}, "values": {"plasma_frequency_eV": 1.81, "rms_fermi_velocity_1e5_m_per_s": 2.65, "resistivity_times_mean_free_path_1e-16_ohm_m2": 42.4, "lowest_plasma_frequency_eV": 1.01, "highest_plasma_frequency_eV": 2.62, "resistivity_times_mean_free_path_along_best_axis_1e-16_ohm_m2": 21.9, "resistivity_times_mean_free_path_along_worst_axis_1e-16_ohm_m2": 113}, "ground_state": {"method": "r²SCAN", "program": "dft", "energy_above_hull_meV_per_atom": 73, "magnetic_order": "antiferromagnetic"}, "notes_on_the_results": {"notes": ["The plasma frequency is 2.62 eV along c, 1.40 along b and 1.01 along a, with a root mean square of 1.81. On their own k-mesh, these sums have 0.18 states per eV and atom at the Fermi level.", "The resistivity times λ is 21.9 × 10⁻¹⁶ Ω m² along c, 61.4 along b and 113 along a, with a harmonic mean of 42.4."]}, "run_times": {"this_property": ["r²SCAN single point with band energies, 8 runs (52 atoms, 192 k-points, spin-polarised): from 84 s (bands at 81 k-points) to 14 min (bands at 320 k-points) on 16 vCPUs, summing to 45 min.", "BoltzTraP2, band interpolation and Boltzmann transport, 4 runs (52 atoms): from 3 s (18 bands, 36 irreducible k-points) to 9 s (20 bands, 524 irreducible k-points) on 4 vCPUs, summing to 19 s.", "Together these used 12 vCPU-hours."]}}